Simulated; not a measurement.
{"formula": "MoZn6", "space_group": "Fm-3m", "property": "relaxed structure and formation energy", "method": {"name": "r²SCAN", "program": "dft", "known_error": "On alloys and other crystals with few anions or none in our tests, it missed measured formation enthalpies by 0.05 eV per atom and volumes by 1.5% on average."}, "notes": ["A learned potential took the relaxation's first steps, and DFT finished it. No distortion of lower symmetry was looked for, except any that an order of spins or orbitals brings, so the crystal may be unstable against one.", "The hull is built from a list of measured and predicted phases of these elements, in the same method. Most of those were relaxed by a learned potential and then loosely by DFT, which in a few left the potential's cell as it was.", "In our tests the cohesive energies of 22 transition metals missed by 0.4 eV per atom on average, and a compound carries its elements' errors in proportion.", "The states at the Fermi level are averaged over about 0.1 eV.", "The formation energy is relative to bcc Mo and hcp Zn.", "Our list of phases has no other structure of this formula, so none was compared."], "caution": "Some of these results are doubtful; see the notes after them.", "values": {"formation_energy_eV_per_atom": -0.04, "energy_above_hull_meV_per_atom": 4, "cohesive_energy_eV_per_atom": 2.11, "band_gap_eV": 0.0, "states_at_fermi_level_per_eV_per_atom": 0.4, "unenhanced_sommerfeld_coefficient_mJ_per_K2_per_mol_of_atoms": 0.94, "density_g_per_cm3": 7.33, "volume_Å3_per_atom": 15.8, "magnetic_order": "ferromagnetic", "kind_of_order_is_decided_in_this_method": true, "dimensions_of_bonding": 3, "is_polar": false, "nearest_neighbours_Å": {"Mo–Zn": 2.69}, "neighbours": {"Mo": "12 Zn at 2.69 Å [cuboctahedron]", "Zn": "2 Mo at 2.69 Å and 8 Zn at 2.69 Å"}, "lowest_mixture_of_other_formulas": [{"formula": "MoZn3", "space_group": "Pm-3m", "share_of_atoms": 0.571, "formation_energy_eV_per_atom": -0.078, "structure_is_from": "OQMD"}, {"formula": "Zn", "share_of_atoms": 0.429}], "energy_above_that_mixture_meV_per_atom": 4}, "structure": {"cell": {"a": 7.62}, "sites": [["Mo", "4a", 0, 0, 0], ["Zn", "24d", 0, 0.25, 0.25]], "relaxed_in": "r²SCAN", "before_relaxation": {"source": "a calculated one from the Materials Project", "space_group": "Fm-3m", "cell": {"a": 7.627}, "sites": [["Mo", "4a", 0, 0, 0], ["Zn", "24d", 0, 0.25, 0.25]]}}, "notes_on_the_results": {"notes": ["The relaxed crystal is itself among the listed phases, one from the Materials Project, and the Materials Project or the COD lists a sample in its space group.", "DFT often gives a metal weak moments that the real one lacks, so this one's may not be real."]}, "run_times": {"relaxation_and_ground_state": ["r²SCAN single point, 8 runs: from 2 s (7 atoms, 7×7×7 k-mesh, light settings) to 41 s (14 atoms, 216 k-points, spin-polarised, light settings) on 4 vCPUs (AMD EPYC), summing to 97 s.", "r²SCAN single point, 2 runs (spin-polarised, light settings): 10 s (14 atoms, 256 k-points) and 53 s (28 atoms, 128 k-points) on 16 vCPUs (AMD EPYC).", "r²SCAN relaxation (7 atoms, 7×7×7 k-mesh, spin-polarised, 3 steps): 24 s on 4 vCPUs (AMD EPYC).", "r²SCAN single point with band energies (7 atoms, 9×9×9 k-mesh, bands at 72 k-points, spin-polarised): 14 s on 4 vCPUs (AMD EPYC).", "Together these used 26 vCPU-minutes."]}}